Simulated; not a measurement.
{"formula": "La2OS2", "space_group": "Pnma", "property": "band gap under pressure", "method": {"name": "r²SCAN, from cells of slightly less and more volume with the shape and atoms relaxed, at 0 K", "program": "dft", "known_error": "In our tests of r²SCAN on nine mostly stiff crystals without moments, the gap's dE/d ln V was on average 1.0 eV from the measured one and its dE/dP 7 meV per GPa, though a soft crystal's error per GPa can be many times that."}, "notes": ["The remaining notes are on the crystal's structure and ground state.", "The gap in r²SCAN is typically 20 to 30% too narrow, by our tests."], "caution": "The crystal's structure or ground state is in some doubt; see the notes after the results.", "structure": {"cell": {"a": 15.997, "b": 4.084, "c": 7.143}, "sites": [["La", "4c", 0.039, 0.25, 0.2082], ["La", "4c", 0.1727, 0.25, 0.7582], ["O", "4c", 0.0329, 0.25, 0.8665], ["S", "4c", 0.3261, 0.25, 0.5415], ["S", "4c", 0.3936, 0.25, 0.0137]], "relaxed_in": "r²SCAN", "starting_structure": "a calculated one from the Materials Project"}, "values": {"gap_slope_with_pressure_meV_per_GPa": -39.7, "gap_slope_with_log_volume_eV": 2.39, "least_direct_gap_slope_with_log_volume_eV": 2.39, "hydrostatic_bulk_modulus_GPa": 60.3}, "ground_state": {"method": "r²SCAN", "program": "dft", "energy_above_hull_meV_per_atom": 8, "band_gap_eV": 2.54, "magnetic_order": "none"}, "notes_on_the_results": {"notes": ["With 2% less and more volume (steps of 0.02 in ln V), and the shape and atoms relaxed, the pressure changes by +1.24 and −1.17 GPa, which is a bulk modulus of 60.3 GPa. Each 1% of volume changes a by 0.60%, b by 0.17% and c by 0.23%.", "The r²SCAN gap changes by −46 meV when squeezed and by +50 meV when stretched, so dE/d ln V is 2.39 eV and dE/dP is −39.7 meV per GPa.", "The gap stays direct, so the least direct gap has nearly the same slope.", "The remaining notes are on the crystal's structure and ground state.", "The crystal lies 8 meV per atom above another structure of this formula, one from the Materials Project in space group P2_1/c."]}, "run_times": {"this_property": ["r²SCAN relaxation in a fixed cell, 6 runs (20 atoms, 100 k-points): from 23 s (3 steps) to 37 s (6 steps) on 16 vCPUs (AMD EPYC), summing to 2.8 min.", "r²SCAN single point with band energies, 3 runs (20 atoms, 24 k-points, bands at 34 k-points): 11 to 13 s each on 16 vCPUs (AMD EPYC), summing to 36 s.", "Together these used 55 vCPU-minutes."]}}